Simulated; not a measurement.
{"formula": "CaEu2TaO6", "space_group": "P2_1/c", "property": "plasma frequency and Fermi velocity", "method": {"name": "r²SCAN", "program": "The DFT code and BoltzTraP2 26.3.1", "known_error": "In our tests on 28 metals, its plasma frequencies missed the measured ones by 13% in the median and were mostly too high, most of all in the magnets Fe and FeSn, at 1.7 and 2.6 times the measured."}, "notes": ["BoltzTraP2 interpolated the bands from 570 irreducible k-points. The sums over the Fermi surface are at 300 K, without spin–orbit coupling. The plasma frequency is Drude's, unscreened. All electrons are taken to have one mean free path λ, which isn't calculated. Correlations that make electrons heavier are left out.", "r²SCAN puts europium's filled 4f states too high, so the real crystal may be a semiconductor, with no Fermi surface.", "These are the figures of the magnetic order that is given, and can change much with that order.", "The remaining notes are on the crystal's structure and ground state.", "r²SCAN can make the volume of a compound of divalent Eu 5% too small. It also binds trivalent Eu too weakly, by about 0.6 eV for each Eu atom beyond its usual error, in our test against measurement.", "r²SCAN can choose the wrong magnetic order in a metal."], "caution": "Some of these results are doubtful; see the notes after them.", "structure": {"cell": {"a": 5.661, "b": 5.919, "c": 9.897, "beta": 124.55}, "sites": [["Ca", "2a", 0, 0, 0], ["Eu", "4e", 0.2319, 0.0555, 0.7456], ["Ta", "2d", 0.5, 0, 0.5], ["O", "4e", 0.1615, 0.1781, 0.449], ["O", "4e", 0.2604, 0.7189, 0.4331], ["O", "4e", 0.3832, 0.0499, 0.27]], "relaxed_in": "r²SCAN", "starting_structure": "a guess, made by putting other elements into another crystal's structure, and relaxing or resizing it with learned potentials"}, "values": {"plasma_frequency_eV": 0.27, "rms_fermi_velocity_1e5_m_per_s": 0.16, "resistivity_times_mean_free_path_1e-16_ohm_m2": 117, "lowest_plasma_frequency_eV": 0.09, "highest_plasma_frequency_eV": 0.42, "resistivity_times_mean_free_path_along_best_axis_1e-16_ohm_m2": 53.5, "resistivity_times_mean_free_path_along_worst_axis_1e-16_ohm_m2": 699}, "ground_state": {"method": "r²SCAN", "program": "dft", "energy_above_hull_meV_per_atom": 0, "magnetic_order": "antiferromagnetic", "kind_of_order_is_decided_in_this_method": false}, "notes_on_the_results": {"notes": ["The plasma frequency is 0.42 eV along b, 0.19 along a and 0.09 normal to the ab plane, with a root mean square of 0.27. On their own k-mesh, these sums have 1.49 states per eV and atom at the Fermi level.", "The resistivity times λ is 53.5 × 10⁻¹⁶ Ω m² along b, 179 along a and 699 normal to the ab plane, with a harmonic mean of 117.", "A plasma frequency under 0.2 eV may be mostly the k-mesh's noise.", "The remaining notes are on the crystal's structure and ground state.", "Its Eu has a moment of about 6 μB, which marks it as trivalent, or nearly so. The real trivalent ion has no moment in its ground state, since its orbital moment, which is left out here, cancels its spin. r²SCAN also puts its one empty majority-spin 4f level at or just above the Fermi level, which closes any real gap or makes it far too narrow.", "The magnetic order is undecided, since the lowest states are too close to rank with confidence.", "r²SCAN puts europium's filled 4f states too high, which often closes a gap. In that functional the crystal's electrons nearly fill whole bands, so the real one may well be a semiconductor."]}, "run_times": {"this_property": ["r²SCAN single point with band energies, 6 runs (20 atoms, 336 k-points, spin-polarised): from 72 s (bands at 84 k-points) to 4.8 min (bands at 220 k-points) on 16 vCPUs, summing to 17 min.", "BoltzTraP2, band interpolation and Boltzmann transport, 3 runs (20 atoms, 12 bands): from 4 s (84 irreducible k-points) to 4 s (570 irreducible k-points) on 4 vCPUs (AMD EPYC), summing to 12 s.", "Together these used 4.6 vCPU-hours."]}}